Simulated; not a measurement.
{"formula": "Ba2InNbO6", "space_group": "Fm-3m", "property": "elastic stiffness", "method": {"name": "r²SCAN, from the stresses under strains of about 1% with the atoms relaxed, at 0 K", "program": "dft", "known_error": "In our tests of r²SCAN on semiconductors and insulators without moments, the bulk modulus was typically 6% from the measured one (167 crystals), and the shear modulus 4%, mostly too high (57)."}, "notes": ["The constants are the independent ones, in Voigt's notation.", "The first three moduli are a polycrystal's, as Hill's means of Reuss's and Voigt's bounds, and they give the sound speeds and the Debye temperature. The hydrostatic bulk modulus is a single crystal's, in the limit of zero pressure. The minimum conductivity is Cahill's estimate of what vibrations alone would carry in the same solid fully disordered, at high temperature, and isn't the crystal's.", "An elastically stable crystal can still have unstable vibrations.", "The remaining notes are on the crystal's structure and ground state.", "In a wide-gap oxide of Ti, V, Nb, Ta, Mo or W, the gap in r²SCAN is typically 0 to 15% below the measured edge of absorption, by our tests."], "values": {"bulk_modulus_GPa": 157, "shear_modulus_GPa": 87.3, "young_modulus_GPa": 221, "poisson_ratio": 0.26, "elastically_stable": true, "elastic_constants_GPa": {"C11": 274, "C12": 98.1, "C44": 87.0}, "density_g_per_cm3": 6.7, "hydrostatic_bulk_modulus_GPa": 157, "bulk_modulus_bounds_GPa": [157, 157], "shear_modulus_bounds_GPa": [87.3, 87.3], "universal_anisotropy_index": 0.0, "bulk_over_shear_modulus": 1.79, "young_moduli_along_x_y_z_GPa": [222, 222, 222], "linear_compressibilities_along_x_y_z_per_TPa": [2.13, 2.13, 2.13], "longitudinal_sound_speed_km_per_s": 6.38, "transverse_sound_speed_km_per_s": 3.61, "mean_sound_speed_km_per_s": 4.01, "debye_temperature_K": 492, "minimum_lattice_thermal_conductivity_W_per_m_K": 1.3}, "structure": {"cell": {"a": 8.307}, "sites": [["Ba", "8c", 0.25, 0.25, 0.25], ["In", "4a", 0, 0, 0], ["Nb", "4b", 0.5, 0.5, 0.5], ["O", "24e", 0.2603, 0, 0]], "relaxed_in": "r²SCAN", "starting_structure": "a calculated one from the Materials Project"}, "ground_state": {"method": "r²SCAN", "program": "dft", "energy_above_hull_meV_per_atom": 0, "magnetic_order": "none"}, "run_times": {"this_property": ["r²SCAN relaxation in a fixed cell for the elastic constants, 2 runs (10 atoms, 5×5×5 k-mesh, 5 steps): 16 s each on 4 vCPUs (AMD EPYC)."]}}